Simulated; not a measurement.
{"formula": "LiInCl2", "space_group": "Ima2", "property": "refractive index and optical absorption", "method": {"name": "r²SCAN+rVV10 by independent particles, moved to HSE06's gap, without excitons, local fields, phonons or spin–orbit coupling", "program": "dft", "known_error": "In our tests on 54 crystals with direct gaps over 1.2 eV, it missed the refractive index measured below the gap by 3% on average, while Abbe numbers were about a quarter too high, and absorption near the edge was often only half the measured."}, "notes": ["The onsets share the error of HSE06's gap. In our tests on 31 oxides and halides of Zn, Cd, Ga, In, Ge, Sn or Sb, HSE06's gap was nearly always narrower than the measured one, by 0.55 eV on average.", "Coordinates of k are in the reciprocal axes of the conventional cell.", "The remaining notes are on the crystal's structure and ground state.", "The gap of a halide in r²SCAN+rVV10 is typically 25 to 35% too narrow, by our tests."], "structure": {"cell": {"a": 6.943, "b": 9.274, "c": 6.223}, "sites": [["Li", "4b", 0.25, 0.1355, 0], ["In", "4b", 0.25, 0.6484, 0.0523], ["Cl", "4a", 0, 0, 0.8471], ["Cl", "4b", 0.25, 0.1284, 0.3702]], "relaxed_in": "r²SCAN+rVV10", "starting_structure": "a calculated one from the Alexandria database"}, "values": {"refractive_index_at_long_wavelengths": 2.06, "electronic_permittivity": 4.26, "refractive_index_at_589_nm": 2.23, "refractive_index_at_589_nm_by_polarisation": {"along a": 2.05, "along b": 2.13, "along c": 2.48}, "birefringence_at_long_wavelengths": 0.232, "birefringence_at_589_nm": 0.434, "abbe_number": 6.2, "onset_of_direct_absorption_at_1_per_μm_eV": 2.76, "onset_above_band_gap_eV": 0.07, "onset_of_direct_absorption_at_10_per_μm_eV": 2.95, "direct_absorption_at_589_nm_per_μm": 0, "efficiency_of_an_ideal_solar_cell_0.5_μm_thick_by_direct_absorption_percent": 7.5}, "ground_state": {"method": "r²SCAN+rVV10", "program": "dft", "energy_above_hull_meV_per_atom": 34, "magnetic_order": "none"}, "notes_on_the_results": {"notes": ["Every transition is moved up by 0.37 eV, which makes the least direct gap 2.76 eV, as in HSE06. The band gap in HSE06 is 2.69 eV, and without phonons nothing is absorbed between the two.", "The transition across r²SCAN+rVV10's least direct gap, at the zone-boundary point k = (0, 1, 0), is allowed: its Kane energy 2|p|²/m is 2.94 eV, as a mean over polarisations (0.00 along a, 0.00 along b and 8.8 along c).", "Some polarisation reaches 1 per μm at 2.76 eV, and at 3.60 eV all of them do, a spread of 0.85 eV. By axis, it is first reached at 3.60 eV along a, 3.25 eV along b and 2.76 eV along c.", "Up to 10 eV, the mean ε₂, smoothed by 0.1 eV, has peaks of 3.5 at 3.3 eV, 6.4 at 5.0 eV and 3.5 at 7.4 eV.", "Sunlight (AM1.5G) offers 4.1 mA/cm² above the band gap of 2.69 eV, of which a film 500 nm thick on a mirror, with no reflection at its front, absorbs 3.4 by direct transitions. With only the radiative loss of a perfect absorber with that gap, a film's efficiency would be 7.5%.", "The remaining notes are on the crystal's structure and ground state.", "The crystal's relaxation began in space group Pna2_1 with 16 atoms in the primitive cell, and ended within 0.03 Å of the higher symmetry of space group Ima2."]}, "run_times": {"this_property": ["HSE06 single point with band energies (8 atoms, 48 k-points, bands at 2 k-points): 11 s on 16 vCPUs (Intel Xeon 6975P-C).", "r²SCAN+rVV10 single point with independent-particle optics (8 atoms, 75 k-points, 67 bands, k·p interpolation between the k-points): 70 s on 4 vCPUs (Intel Xeon).", "r²SCAN+rVV10 single point with independent-particle optics (8 atoms, 75 k-points, 1 k-point for the optics, 15 empty bands): 34 s on 4 vCPUs (Intel Xeon).", "Together these used 9.9 vCPU-minutes."]}}